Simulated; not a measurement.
{"formula": "IrSb3", "space_group": "Im-3", "property": "relaxed structure and ground state", "method": {"name": "r²SCANh", "program": "dft", "in_general": "The crystal is relaxed with density functional theory in a plane-wave PAW code, using r²SCANh, a hybrid of r²SCAN with a tenth of exact exchange, with spin. DFT starts from a learned potential's guess (PET-MAD or PET-OMat) where that lies near the starting structure, and from the starting structure too where the guess goes far. A few collinear magnetic orders are tried wherever a moment survives, and the relaxation keeps the starting symmetry unless such an order lowers it. All this is at 0 K, for perfectly ordered crystals, without zero-point energy, spin–orbit coupling, a Hubbard U or long-range dispersion forces. Here r²SCAN relaxes each crystal first and searches its magnetic orders. r²SCANh then relaxes it again on a coarser k-mesh, and its energy is corrected to the usual mesh by the change that r²SCAN shows between the two. That leaves an error of about 2 meV per atom in an insulator, and up to 20 in a metal. Where both functionals give a crystal no moments and a gap of over 0.15 eV, and r²SCAN shows that the coarser mesh displaces its structure, that is corrected in the same way."}, "structure": {"cell": {"a": 9.29}, "sites": [["Ir", "8c", 0.25, 0.25, 0.25], ["Sb", "24g", 0, 0.1532, 0.34]], "relaxed_in": "r²SCANh", "starting_structure": "a measured one from the Crystallography Open Database", "before_relaxation": {"space_group": "Im-3", "cell": {"a": 9.249}, "sites": [["Ir", "8c", 0.25, 0.25, 0.25], ["Sb", "24g", 0, 0.157, 0.343]]}}, "values": {"volume_Å3_per_atom": 25.06, "density_g_per_cm3": 9.24, "formation_energy_eV_per_atom": -0.471, "band_gap_eV": 0.8, "least_direct_gap_eV": 0.8, "magnetic_order": "none"}, "measured": ["Measured at an unlisted temperature: a = 9.249 Å (Kjekshus and Pedersen, Acta Crystallographica 14, 1065, 1961; COD 2310426). The relaxed volume is 1.3% larger. In the measured cell, the relaxed fractional coordinates put every atom within 0.05 Å of its measured place."], "notes_on_the_results": {"notes": ["Relaxed IrSb₃: space group Im-3, 16 atoms in the primitive cell, 25.06 Å³ per atom, 9.24 g/cm³", "Neighbours: Ir has 6 Sb at 2.63 Å [octahedron, angles 85 to 95°]. Sb has 2 Ir at 2.63 Å and 2 Sb at 2.85 and 2.97 Å.", "Formation energy: −0.471 eV per atom, from fcc Ir (space group Fm-3m) and rhombohedral Sb (space group R-3m).", "Magnetism: no moments. No lower state with moments came from a search in r²SCAN, or from a start with high spins in r²SCANh.", "r²SCAN had relaxed the crystal to 25.35 Å³ per atom.", "Band gap (r²SCANh): 0.80 eV, direct, at Γ. On this structure r²SCAN's gap is 0.40 eV, and direct."]}, "run_times": {"this_calculation": ["r²SCAN single point, 7 runs (16 atoms): from 5 s (3×3×3 k-mesh, light settings) to 13 s (128 k-points) on 4 vCPUs (AMD EPYC), summing to 61 s.", "r²SCAN relaxation (16 atoms, 4×4×4 k-mesh, 5 steps): 4 s on 16 vCPUs (AMD EPYC).", "r²SCANh single point, 3 runs (16 atoms): from 23 s (32 k-points) to 39 s (3×3×3 k-mesh, spin-polarised) on 16 vCPUs, summing to 94 s.", "r²SCANh single point (16 atoms, 3×3×3 k-mesh, spin-polarised): 2.6 min on 16 vCPUs (Intel Xeon).", "r²SCANh relaxation (16 atoms, 3×3×3 k-mesh, 5 steps): 49 s on 16 vCPUs (AMD EPYC).", "r²SCAN single point with band energies, 2 runs (16 atoms, 4×4×4 k-mesh): 9 s (bands at 2 k-points) and 22 s (bands at 23 k-points) on 4 vCPUs.", "r²SCANh single point with band energies (16 atoms, 32 k-points, bands at 1 k-point): 45 s on 16 vCPUs (AMD EPYC).", "Together these used 99 vCPU-minutes."]}}